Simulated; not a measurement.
{"formula": "LiInS2", "space_group": "Pna2_1", "property": "formation and cohesive energy", "units": {"formation energy": "eV per atom", "cohesive energy": "eV per atom"}, "notes": ["The measured volume is a single paper's, mostly at room temperature, and other papers' can differ from it by 1 or 2%.", "These energies are for 0 K, without zero-point motion, and without spin–orbit coupling unless their method names it.", "The starting structure is a measured one from the Crystallography Open Database, with 16 atoms in the primitive cell.", "A method without structure_from relaxed the crystal itself. Its time sums all of its runs on this crystal, with any search of magnetic orders. A method with structure_from starts from that ground state, whose runs its time leaves out, and so does one with relaxed_again_from, which then relaxes the crystal by its own method. Runs on elements and free atoms, which many crystals share, are mostly left out too. Machines differ, so like runs' times can differ severalfold. K-points are counted before symmetry."], "calculated": {"the local density approximation": [{"method": "LDA", "program": "our DFT code", "notes": ["Its PAW files were made for PBE, and in tests two programs' LDA formation energies typically differed by 0.01 eV per atom, and by 0.02 in oxides."], "values": {"formation energy": -0.972}, "volume_above_measured_percent": -3.9, "vCPU_hours": 0.13, "longest_run": "Our DFT code, LDA relaxation (16 atoms, 36 k-points, 6 steps): 38 s on 4 vCPUs (Intel Xeon)"}], "GGAs": [{"method": "BLYP", "program": "our DFT code", "values": {"formation energy": -1.037}, "volume_above_measured_percent": 9.5, "vCPU_hours": 0.11, "longest_run": "Our DFT code, BLYP single point (16 atoms, 36 k-points, spin-polarised): 32 s on 4 vCPUs (Intel Xeon)"}, {"method": "PBE", "program": "VASP 6.6.1", "values": {"formation energy": -0.951}, "volume_above_measured_percent": 4.4}, {"method": "PBE", "program": "our DFT code", "values": {"formation energy": -0.956}, "volume_above_measured_percent": 4.4, "vCPU_hours": 0.15, "longest_run": "Our DFT code, PBE single point (16 atoms, 120 k-points): 37 s on 4 vCPUs (Intel Xeon)"}, {"method": "PBEsol", "program": "our DFT code", "values": {"formation energy": -0.946}, "volume_above_measured_percent": 0.2, "vCPU_hours": 0.17, "longest_run": "Our DFT code, PBEsol relaxation (16 atoms, 36 k-points, 5 steps): 35 s on 4 vCPUs (Intel Xeon)"}, {"method": "PBEsol", "program": "VASP 6.6.1", "values": {"formation energy": -0.943}, "volume_above_measured_percent": 0.1}, {"method": "revPBE", "program": "our DFT code", "values": {"formation energy": -0.921}, "volume_above_measured_percent": 8.2, "vCPU_hours": 0.14, "longest_run": "Our DFT code, revPBE single point (16 atoms, 96 k-points): 36 s on 4 vCPUs (Intel Xeon)"}, {"method": "RPBE", "program": "our DFT code", "values": {"formation energy": -0.923}, "volume_above_measured_percent": 9.1, "vCPU_hours": 0.13, "longest_run": "Our DFT code, RPBE single point (16 atoms, 36 k-points, spin-polarised): 32 s on 4 vCPUs (Intel Xeon)"}], "GGAs with dispersion forces": [{"method": "BEEF-vdW", "program": "VASP 6.6.1", "values": {"formation energy": -0.989}, "volume_above_measured_percent": 4.8}, {"method": "optB86b-vdW", "program": "VASP 6.6.1", "values": {"formation energy": -0.986}, "volume_above_measured_percent": 1.5}, {"method": "optB88-vdW", "program": "VASP 6.6.1", "values": {"formation energy": -1.032}, "volume_above_measured_percent": 2.4}, {"method": "PBE+D3", "program": "our DFT code", "values": {"formation energy": -0.985}, "volume_above_measured_percent": -0.9, "vCPU_hours": 0.13, "longest_run": "Our DFT code, PBE+D3 relaxation (16 atoms, 36 k-points, 6 steps): 41 s on 4 vCPUs (Intel Xeon)"}, {"method": "rev-vdW-DF2", "program": "VASP 6.6.1", "values": {"formation energy": -0.989}, "volume_above_measured_percent": 1.7}, {"method": "revPBE+D3", "program": "our DFT code", "values": {"formation energy": -0.995}, "volume_above_measured_percent": -2.6, "vCPU_hours": 0.2, "longest_run": "Our DFT code, revPBE+D3 relaxation (16 atoms, 36 k-points, 5 steps): 35 s on 4 vCPUs (Intel Xeon)"}, {"method": "rVV10", "program": "VASP 6.6.1", "values": {"formation energy": -0.995}, "volume_above_measured_percent": 2.9}, {"method": "vdW-DF-cx", "program": "VASP 6.6.1", "values": {"formation energy": -0.959}, "volume_above_measured_percent": 1.3}, {"method": "vdW-DF2", "program": "VASP 6.6.1", "values": {"formation energy": -1.081}, "volume_above_measured_percent": 8.6}, {"method": "vdW-DF3-opt2", "program": "VASP 6.6.1", "values": {"formation energy": -0.988}, "volume_above_measured_percent": 0.9}], "meta-GGAs": [{"method": "LAK", "program": "VASP 6.6.1", "values": {"formation energy": -1.215}, "volume_above_measured_percent": 4.3}, {"method": "MS2", "program": "VASP 6.6.1", "values": {"formation energy": -1.01}, "volume_above_measured_percent": 1.1}, {"method": "r²SCAN", "program": "our DFT code", "values": {"formation energy": -1.135, "cohesive energy": 3.61}, "volume_above_measured_percent": 2.1, "vCPU_hours": 0.12, "longest_run": "Our DFT code, r²SCAN single point with band energies (16 atoms, 36 k-points, bands at 66 k-points): 39 s on 4 vCPUs (Intel Xeon 6975P-C)"}, {"method": "r²SCAN", "program": "VASP 6.6.1", "values": {"formation energy": -1.137, "cohesive energy": 3.6}, "volume_above_measured_percent": 2.1}, {"method": "r²SCAN", "program": "ABINIT 10.8.3", "values": {"formation energy": -1.139}, "volume_above_measured_percent": 2.2}, {"method": "r²SCAN+D3", "program": "our DFT code", "values": {"formation energy": -1.143}, "volume_above_measured_percent": -0.1, "vCPU_hours": 0.14, "longest_run": "Our DFT code, r²SCAN+D3 single point (16 atoms, 36 k-points, spin-polarised): 19 s on 4 vCPUs (AMD EPYC)"}, {"method": "r²SCAN+D4", "program": "our DFT code", "values": {"formation energy": -1.138}, "volume_above_measured_percent": 0.7, "vCPU_hours": 0.22, "longest_run": "Our DFT code, r²SCAN+D4 single point (16 atoms, 36 k-points, spin-polarised): 39 s on 4 vCPUs (Intel Xeon)"}, {"method": "r²SCAN+rVV10", "program": "our DFT code", "values": {"formation energy": -1.124, "cohesive energy": 3.73}, "volume_above_measured_percent": 0.5, "vCPU_hours": 0.17, "longest_run": "Our DFT code, r²SCAN+rVV10 single point (16 atoms, 36 k-points, spin-polarised): 41 s on 4 vCPUs (Intel Xeon)"}, {"method": "SCAN", "program": "VASP 6.6.1", "values": {"formation energy": -1.127}, "volume_above_measured_percent": 1.1}], "hybrid functionals": [{"method": "B3LYP", "program": "our DFT code", "values": {"formation energy": -1.157}, "volume_above_measured_percent": 5.9, "vCPU_hours": 0.45, "longest_run": "Our DFT code, B3LYP relaxation (16 atoms, 3×3×3 k-mesh, 5 steps): 35 s on 16 vCPUs (AMD EPYC)"}, {"method": "HSE06", "program": "our DFT code", "values": {"formation energy": -1.076}, "volume_above_measured_percent": 2.0, "vCPU_hours": 0.37, "longest_run": "Our DFT code, HSE06 relaxation (16 atoms, 3×3×3 k-mesh, 4 steps): 31 s on 16 vCPUs (AMD EPYC)"}, {"method": "HSE06", "program": "VASP 6.6.1", "values": {"formation energy": -1.073}, "volume_above_measured_percent": 2.2}, {"method": "HSE06+D3", "program": "our DFT code", "values": {"formation energy": -1.105}, "volume_above_measured_percent": -3.7, "vCPU_hours": 0.66, "longest_run": "Our DFT code, HSE06+D3 relaxation (16 atoms, 3×3×3 k-mesh, 5 steps): 82 s on 16 vCPUs (AMD EPYC)"}, {"method": "HSEsol", "program": "our DFT code", "values": {"formation energy": -1.075}, "volume_above_measured_percent": -0.8, "vCPU_hours": 1.2, "longest_run": "Our DFT code, HSEsol relaxation (16 atoms, 3×3×3 k-mesh, 4 steps): 2.5 min on 16 vCPUs (AMD EPYC)"}, {"method": "PBE0", "program": "our DFT code", "values": {"formation energy": -1.092}, "volume_above_measured_percent": 1.8, "vCPU_hours": 0.48, "longest_run": "Our DFT code, PBE0 single point (16 atoms, 36 k-points): 38 s on 16 vCPUs (Intel Xeon)"}, {"method": "r²SCAN0", "program": "our DFT code", "values": {"formation energy": -1.207}, "volume_above_measured_percent": 0.8, "vCPU_hours": 0.59, "longest_run": "Our DFT code, r²SCAN0 single point (16 atoms, 36 k-points): 52 s on 16 vCPUs (AMD EPYC)"}, {"method": "r²SCANh", "program": "our DFT code", "values": {"formation energy": -1.164}, "volume_above_measured_percent": 1.7, "vCPU_hours": 0.52, "longest_run": "Our DFT code, r²SCANh relaxation (16 atoms, 3×3×3 k-mesh, 4 steps): 49 s on 16 vCPUs (Intel Xeon)"}]}, "without_a_value": [{"methods": ["AM05 in VASP"], "why": "It ran, and gave no value of this that we count. Its report says: Elemental S couldn't be calculated in AM05, so there is no formation energy."}, {"methods": ["revTPSS in VASP"], "why": "Our set-up doesn't run it."}, {"methods": ["r²SCAN-L in VASP"], "why": "Our set-up doesn't run it."}, {"methods": ["OFR2 in VASP"], "why": "Our set-up doesn't run it."}], "notes_on_the_results": {"notes_on_several_methods": [{"methods": ["PBE+D3", "revPBE+D3", "rVV10", "r²SCAN+D3", "r²SCAN+D4", "HSE06+D3"], "note": "Its formation energy is from bcc Li (space group Im-3m), fcc In (space group Fm-3m, not its usual form) and orthorhombic S₈ (space group Fddd)."}]}}